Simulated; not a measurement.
{"material": "amorphous Sr₀.₆Ca₀.₄O₁ on GaN", "family": "amorphous insulators on GaN and silicon carbide", "design": {"channel": "GaN", "host": "Sr", "guest": "Ca", "share": 0.4, "nitrogen": 0}, "what": "one cell of amorphous Sr₀.₆Ca₀.₄O₁", "formula": "Ca21Sr31O52", "method": "Quenched from the melt with the learned potential PET-MAD, which also gave the vibrations, and relaxed with its cell in r²SCAN (our DFT code). The gap with vibrations is from one snapshot, so its difference from the gap at rest is noisy. A gap is at Γ. It passes over one filled level for every 20 anions, and up to as many empty ones that are spread over fewer than ten atoms. Our DFT code is version 0.2.0, and VASP is version 6.6.1, in our patched build r10. PET-MAD gives forces in two ways, as the gradient of its energy and by a quicker direct prediction, which needn't agree with it. This cell was quenched with the gradient, and the glasses in the method's own check against measurements with the direct forces. The optical permittivity is from r²SCAN in VASP.", "check_against_measurements": {"summary": "Barriers for holes were compared with 18 photoemission values from three groups, mostly of simple oxides on GaN. A change of insulator within one group's values was 0.63 eV off, against 1.03 eV for predicting no change, but among the metal oxides alone it was hardly better than predicting no change. Barriers for electrons failed the same check (1.6 eV off, no better than no change), and oxynitrides, the interface's own dipole and the other properties are unchecked.", "properties": {"barrier for holes": {"bar": "missed, with an error in a change of 0.63 eV, where 0.5 was allowed and predicting no change gives 1.03", "least_change_taken_as_resolved": "0.65 eV"}}, "failed": {"barrier for electrons": "an error in a change of 1.63 eV, against a bar of 0.50 and 1.60 for predicting no change"}}, "known_limit": "Against 12 measured cases on GaN and SiC, ten of this method's conduction edges were within about 0.8 eV, as often high as low. MgO's was about 3 eV too low, and that of an oxide of Al and Ti 1.5 eV too high. So a change in the barrier for electrons between insulators was no better than predicting none.", "caveats": ["By our own rule, a cell is partly crystallised if its cations' strongest Bragg peak is over half a perfect crystal's. Glassy ones have 0.15 to 0.4 of it, and some lie between.", "The hybrid's gaps of these glasses can miss those of real films by about 2 eV either way. Silica's is 9.9 eV against a measured 8.9 (Afanas'ev and Stesmans, 2000), and MgO's barriers on GaN are 2.3 eV for holes and 0.1 for electrons, against a measured 1.2 and 2.8 (Supardan and colleagues, 2019)."], "quench_ps": 14.1, "partly_crystallised": false, "density_g_cm3": 3.829, "optical_permittivity_zz": 3.367, "gap_ev": {"r2scan": 2.623, "hse06": 3.526, "dielectric_dependent_pbe0": 4.635, "dielectric_dependent_pbe0_with_vibrations": 4.476}, "cations": {"Ca": {"anions_around": 4.81, "median_bond_angstrom": 2.322}, "Sr": {"anions_around": 5.29, "median_bond_angstrom": 2.524}}, "largest_force_left_ev_angstrom": 0.045, "structure_from_learned_potential": {"lattice_angstrom": [[12.422, 0.0, 0.0], [0.0, 12.422, 0.0], [0.0, 0.0, 12.422]], "sites_fractional": [["Ca", 0.5095, 0.104, 0.0238], ["O", 0.3774, 0.9803, 0.0555], ["O", 0.5083, 0.0285, 0.418], ["Ca", 0.683, 0.6673, 0.9134], ["Sr", 0.4003, 0.6519, 0.8671], ["O", 0.9287, 0.0732, 0.2053], ["O", 0.8422, 0.297, 0.9008], ["Sr", 0.7294, 0.408, 0.0384], ["O", 0.7617, 0.1015, 0.4457], ["O", 0.6886, 0.4784, 0.6527], ["Sr", 0.0102, 0.7628, 0.2062], ["Sr", 0.0843, 0.3351, 0.5688], ["O", 0.0181, 0.8083, 0.7762], ["O", 0.0166, 0.1594, 0.7324], ["Sr", 0.2152, 0.1346, 0.7605], ["Ca", 0.2019, 0.0933, 0.4838], ["Sr", 0.3882, 0.0237, 0.2583], ["O", 0.8459, 0.5507, 0.973], ["Ca", 0.3213, 0.3892, 0.6247], ["Sr", 0.9367, 0.1875, 0.0412], ["O", 0.9965, 0.8734, 0.3736], ["Ca", 0.4505, 0.1842, 0.5198], ["Ca", 0.5416, 0.454, 0.7552], ["O", 0.4756, 0.0398, 0.6631], ["O", 0.7771, 0.8458, 0.272], ["Sr", 0.876, 0.8124, 0.6448], ["O", 0.1699, 0.6986, 0.3019], ["Sr", 0.6351, 0.1546, 0.3205], ["O", 0.9036, 0.6208, 0.2571], ["O", 0.7578, 0.7232, 0.7642], ["O", 0.3836, 0.184, 0.905], ["O", 0.3062, 0.8076, 0.8357], ["Ca", 0.3369, 0.6268, 0.5491], ["Ca", 0.7748, 0.1412, 0.8278], ["O", 0.0848, 0.6884, 0.0445], ["Sr", 0.2352, 0.1263, 0.0315], ["O", 0.9638, 0.6576, 0.5321], ["O", 0.7684, 0.7933, 0.0208], ["Sr", 0.9935, 0.269, 0.2999], ["Ca", 0.8558, 0.5104, 0.5572], ["Sr", 0.436, 0.9435, 0.8371], ["Ca", 0.8457, 0.7284, 0.4048], ["Ca", 0.7209, 0.9004, 0.8634], ["Sr", 0.9337, 0.7191, 0.9291], ["Sr", 0.2861, 0.343, 0.3098], ["O", 0.7229, 0.8308, 0.5098], ["Ca", 0.5266, 0.1733, 0.7684], ["O", 0.3606, 0.7269, 0.0932], ["O", 0.8573, 0.0278, 0.9473], ["Sr", 0.2234, 0.8376, 0.9998], ["Sr", 0.0918, 0.6096, 0.6682], ["Ca", 0.6128, 0.8498, 0.3605], ["Ca", 0.1426, 0.8086, 0.4443], ["O", 0.3842, 0.5213, 0.2689], ["O", 0.4706, 0.7305, 0.4719], ["Sr", 0.7728, 0.967, 0.113], ["Sr", 0.8093, 0.4636, 0.3015], ["O", 0.6126, 0.0547, 0.8871], ["O", 0.5892, 0.037, 0.1696], ["O", 0.4841, 0.3091, 0.6585], ["O", 0.2305, 0.0013, 0.6285], ["O", 0.7273, 0.5831, 0.4393], ["O", 0.1201, 0.422, 0.2417], ["O", 0.5951, 0.5086, 0.9188], ["O", 0.9684, 0.4506, 0.6976], ["O", 0.4102, 0.5505, 0.692], ["Sr", 0.227, 0.581, 0.1335], ["Sr", 0.4865, 0.5573, 0.0987], ["O", 0.2441, 0.1535, 0.2312], ["Sr", 0.0739, 0.5483, 0.3829], ["Sr", 0.6612, 0.0104, 0.5864], ["Sr", 0.0992, 0.0248, 0.2822], ["O", 0.5542, 0.3064, 0.4133], ["Sr", 0.2787, 0.3563, 0.9121], ["Sr", 0.8925, 0.1386, 0.5857], ["O", 0.655, 0.5072, 0.1895], ["O", 0.1961, 0.3338, 0.7397], ["O", 0.3331, 0.5123, 0.9868], ["O", 0.8223, 0.9878, 0.7137], ["O", 0.5501, 0.7959, 0.9044], ["O", 0.1028, 0.2934, 0.9838], ["O", 0.935, 0.3921, 0.4431], ["Ca", 0.0215, 0.3142, 0.8194], ["Ca", 0.5021, 0.8394, 0.0773], ["O", 0.2842, 0.2529, 0.4972], ["O", 0.2207, 0.7472, 0.5931], ["Sr", 0.385, 0.9089, 0.5397], ["O", 0.8739, 0.3403, 0.1596], ["Ca", 0.7341, 0.6925, 0.1762], ["O", 0.5597, 0.744, 0.2201], ["Ca", 0.182, 0.8605, 0.7267], ["Ca", 0.8632, 0.9863, 0.3563], ["Sr", 0.3701, 0.7208, 0.293], ["Ca", 0.6493, 0.3236, 0.5688], ["O", 0.1527, 0.0075, 0.9041], ["O", 0.1987, 0.497, 0.5329], ["O", 0.0364, 0.137, 0.4399], ["O", 0.2601, 0.9404, 0.3819], ["Ca", 0.9852, 0.9954, 0.8251], ["Sr", 0.6337, 0.6737, 0.5918], ["O", 0.6953, 0.1935, 0.6757], ["Sr", 0.9998, 0.4643, 0.0807], ["Sr", 0.8096, 0.4636, 0.8038], ["Sr", 0.5561, 0.5065, 0.3581]]}, "structure_after_r2scan": {"lattice_angstrom": [[12.361, -0.13, 0.389], [-0.13, 12.186, 0.237], [0.389, 0.237, 12.656]], "sites_fractional": [["Ca", 0.5073, 0.1111, 0.0119], ["O", 0.3859, 0.9688, 0.0495], ["O", 0.523, 0.0275, 0.4101], ["Ca", 0.676, 0.661, 0.9228], ["Sr", 0.4041, 0.6421, 0.8675], ["O", 0.9426, 0.0731, 0.2062], ["O", 0.8397, 0.301, 0.9067], ["Sr", 0.7221, 0.3989, 0.0494], ["O", 0.7798, 0.1111, 0.4376], ["O", 0.6926, 0.4808, 0.6683], ["Sr", 0.004, 0.7746, 0.2121], ["Sr", 0.0875, 0.3387, 0.5723], ["O", 0.0167, 0.8052, 0.7697], ["O", 0.0158, 0.1663, 0.7238], ["Sr", 0.2142, 0.1401, 0.7682], ["Ca", 0.2085, 0.0965, 0.4966], ["Sr", 0.4078, 0.023, 0.2523], ["O", 0.8328, 0.5586, 0.9895], ["Ca", 0.3307, 0.3903, 0.614], ["Sr", 0.9348, 0.1904, 0.0443], ["O", 0.9999, 0.8787, 0.3756], ["Ca", 0.4649, 0.1868, 0.5131], ["Ca", 0.5419, 0.4403, 0.7628], ["O", 0.4889, 0.0335, 0.6546], ["O", 0.7806, 0.8422, 0.2725], ["Sr", 0.8769, 0.8103, 0.6463], ["O", 0.1664, 0.7031, 0.2939], ["Sr", 0.6544, 0.1675, 0.3143], ["O", 0.9001, 0.6132, 0.2616], ["O", 0.7824, 0.7078, 0.7856], ["O", 0.3832, 0.1786, 0.8923], ["O", 0.3059, 0.7926, 0.8341], ["Ca", 0.3366, 0.6346, 0.5604], ["Ca", 0.7789, 0.1456, 0.8256], ["O", 0.0715, 0.6876, 0.0535], ["Sr", 0.2347, 0.1083, 0.0264], ["O", 0.9654, 0.6603, 0.5263], ["O", 0.736, 0.7991, 0.0247], ["Sr", 0.9695, 0.2679, 0.3094], ["Ca", 0.8553, 0.5109, 0.5668], ["Sr", 0.434, 0.9409, 0.8307], ["Ca", 0.8387, 0.7234, 0.4082], ["Ca", 0.7156, 0.9002, 0.8604], ["Sr", 0.9242, 0.7324, 0.9313], ["Sr", 0.2718, 0.3309, 0.3032], ["O", 0.7219, 0.8259, 0.5166], ["Ca", 0.532, 0.1676, 0.756], ["O", 0.3711, 0.7056, 0.0853], ["O", 0.8581, 0.0267, 0.9459], ["Sr", 0.2266, 0.8242, 1.0], ["Sr", 0.0862, 0.6172, 0.6655], ["Ca", 0.6069, 0.8469, 0.3731], ["Ca", 0.1414, 0.8067, 0.441], ["O", 0.374, 0.5088, 0.2659], ["O", 0.4711, 0.7238, 0.4634], ["Sr", 0.7613, 0.9713, 0.1124], ["Sr", 0.7849, 0.4553, 0.3184], ["O", 0.6116, 0.054, 0.8795], ["O", 0.598, 0.0853, 0.1554], ["O", 0.4904, 0.3084, 0.6492], ["O", 0.2454, 0.0109, 0.6403], ["O", 0.7149, 0.5774, 0.4488], ["O", 0.1054, 0.4187, 0.2465], ["O", 0.5909, 0.4933, 0.9239], ["O", 0.9683, 0.4542, 0.6985], ["O", 0.4295, 0.5541, 0.6878], ["Sr", 0.2185, 0.5722, 0.1354], ["Sr", 0.4739, 0.5275, 0.0944], ["O", 0.2685, 0.153, 0.2123], ["Sr", 0.0712, 0.5471, 0.3856], ["Sr", 0.6728, 0.0107, 0.5827], ["Sr", 0.1135, 0.0399, 0.2915], ["O", 0.5827, 0.3167, 0.4123], ["Sr", 0.2747, 0.3491, 0.9017], ["Sr", 0.8952, 0.152, 0.5789], ["O", 0.6432, 0.5158, 0.1958], ["O", 0.1991, 0.3413, 0.732], ["O", 0.3213, 0.4974, 0.9909], ["O", 0.8245, 0.9865, 0.7138], ["O", 0.5496, 0.7897, 0.8845], ["O", 0.1104, 0.2506, 0.9599], ["O", 0.9161, 0.3841, 0.4584], ["Ca", 0.0189, 0.3156, 0.818], ["Ca", 0.5065, 0.8287, 0.061], ["O", 0.3005, 0.2571, 0.4904], ["O", 0.2232, 0.7612, 0.5901], ["Sr", 0.385, 0.9105, 0.5379], ["O", 0.8534, 0.3382, 0.1724], ["Ca", 0.718, 0.6964, 0.1812], ["O", 0.5512, 0.7793, 0.2239], ["Ca", 0.186, 0.8624, 0.7347], ["Ca", 0.8633, 0.9814, 0.3507], ["Sr", 0.3693, 0.7131, 0.2851], ["Ca", 0.6637, 0.335, 0.5674], ["O", 0.1573, 0.9857, 0.8951], ["O", 0.2018, 0.5063, 0.5324], ["O", 0.0565, 0.1578, 0.4398], ["O", 0.2631, 0.9508, 0.3895], ["Ca", 0.9852, 0.9973, 0.818], ["Sr", 0.6191, 0.6619, 0.5962], ["O", 0.7062, 0.1974, 0.6716], ["Sr", 0.969, 0.5028, 0.1109], ["Sr", 0.8099, 0.4813, 0.8142], ["Sr", 0.5378, 0.5065, 0.3639]]}, "run_times": ["r²SCAN and HSE06 on the channel's crystal in our DFT code (4 atoms): 11 s on 16 vCPUs (Intel Xeon).", "melt and quench of the insulator on the channel with PET-MAD, 10 runs (287 atoms): 1,364 to 3,311 s each on 16 vCPUs (AMD EPYC).", "r²SCAN relaxation of the stack in our DFT code, 10 runs (377 atoms): 478 to 1,811 s each on 16 vCPUs (AMD EPYC, Intel Xeon).", "melt, quench and vibrations of the glass with PET-MAD, on its energy's gradient, 6 runs (104 atoms): 2,896 to 4,049 s each on 4 vCPUs (AMD EPYC).", "r²SCAN relaxation of the glass in our DFT code, 6 runs (104 atoms): 181 to 706 s each on 16 vCPUs (AMD EPYC).", "levels of the glass in our DFT code, once with HSE06 and twice with dielectric-dependent PBE0, 6 runs (104 atoms): 268 to 475 s each on 16 vCPUs (AMD EPYC, Intel Xeon)."]}